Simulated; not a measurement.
{"formula": "C8H7CoNO5", "space_group": "P-1", "property": "band gap", "method": {"name": "HSE06, without phonons or spin–orbit coupling", "program": "dft", "known_error": "In our tests on 44 magnetic insulators of 3d metals, HSE06 missed the measured gap, mostly an edge of absorption, by 0.7 eV on average, and was usually too wide."}, "notes": ["Excitations within a partly filled d shell can absorb light far below this gap.", "Coordinates of k are in the reciprocal axes of the conventional cell.", "The remaining notes are on the crystal's structure and ground state.", "r²SCAN+rVV10 can choose the wrong magnetic order, or give one to a crystal that really has none."], "structure": {"cell": {"a": 6.412, "b": 6.974, "c": 9.641, "alpha": 107.5, "beta": 94.97, "gamma": 98.2}, "sites": [["N", "2i", 0.1369, 0.2596, 0.2061], ["H", "2i", 0.0342, 0.2132, 0.11], ["H", "2i", 0.0807, 0.37, 0.2808], ["H", "2i", 0.0839, 0.4875, 0.8789], ["H", "2i", 0.1853, 0.8587, 0.5559], ["H", "2i", 0.3366, 0.9765, 0.705], ["H", "2i", 0.3087, 0.1198, 0.9626], ["H", "2i", 0.4233, 0.5585, 0.3951], ["Co", "2i", 0.1072, 0.0125, 0.2982], ["C", "2i", 0.1679, 0.2884, 0.6094], ["C", "2i", 0.2433, 0.5403, 0.8616], ["C", "2i", 0.2871, 0.8117, 0.1014], ["C", "2i", 0.3151, 0.4483, 0.73], ["C", "2i", 0.3428, 0.3328, 0.1813], ["C", "2i", 0.3773, 0.6984, 0.9712], ["C", "2i", 0.4141, 0.2412, 0.0485], ["C", "2i", 0.478, 0.4874, 0.2918], ["O", "2i", 0.0233, 0.762, 0.3691], ["O", "2i", 0.0889, 0.8181, 0.0848], ["O", "2i", 0.1938, 0.8973, 0.6626], ["O", "2i", 0.24, 0.2141, 0.4913], ["O", "2i", 0.3967, 0.9081, 0.2245]], "relaxed_in": "r²SCAN+rVV10", "starting_structure": "a measured one from the Crystallography Open Database"}, "values": {"band_gap_eV": 3.58, "gap_type": "indirect, but nearly direct", "valence_top_at": "Γ", "conduction_bottom_at": "zone-boundary point k = (0, 0, 0.5)", "least_direct_gap_eV": 3.59, "least_direct_gap_at": "zone-boundary point k = (0, 0, 0.5)"}, "ground_state": {"method": "r²SCAN+rVV10", "program": "dft", "energy_above_hull_meV_per_atom": 143, "band_gap_eV": 1.85, "magnetic_order": "antiferromagnetic"}, "run_times": {"this_property": ["HSE06 single point with band energies (44 atoms, 18 k-points, bands at 7 k-points, spin-polarised): 3.2 min on 16 vCPUs (AMD EPYC)."]}}